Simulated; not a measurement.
{"formula": "Li2YbGeOS3", "space_group": "Cm", "property": "Bader charges", "method": {"name": "r²SCAN, with Bader's analysis of the density", "program": "our DFT code", "known_error": "In our tests on over 100 crystals, our DFT code's and VASP's mean charges of an element differed by 0.01 e in the median, and by about 0.3 e at most, in perchlorates, where our DFT code's match a calculation with all the electrons."}, "notes": ["Sites are numbered by element in the order of the structure's list, and are given only where an element's atoms differ by 0.05 e or more.", "A Bader charge is not an oxidation state: in a salt it's usually smaller, and in an alloy it also counts how the atoms share the space.", "Our own script averages the atoms' charges, and gives any maximum of the density on a bond between two like atoms of a non-metal or metalloid to those atoms.", "The values leave out spin–orbit coupling.", "The remaining notes are on the crystal's structure and ground state.", "r²SCAN binds trivalent Yb too weakly, by about 0.6 eV for each Yb atom beyond its usual error, and divalent YbCl₂ by 0.4, in our tests against measurement.", "r²SCAN puts ytterbium's filled 4f states too high, so the real gap may be much wider than r²SCAN's.", "The ground state's two gaps alone don't show whether spin–orbit coupling has inverted the bands.", "With spin–orbit coupling a gap in r²SCAN is usually too narrow, unless the bands are inverted, so it needn't be nearer the real one than the gap without."], "values": {"mean_charges_e": {"Li": 0.89, "Yb": 1.59, "Ge": 1.66, "O": -1.42, "S": -1.2}, "charges_of_unlike_sites_e": {"S1": -1.16, "S2": -1.23}, "mean_basin_volumes_Å3": {"Li": 3.5, "Yb": 17.1, "Ge": 11.1, "O": 17.2, "S": 29.5}}, "structure": {"cell": {"a": 7.786, "b": 8.663, "c": 5.459, "beta": 130.12}, "sites": [["Li", "4b", 0, 0.2143, 0], ["Yb", "2a", 0.4239, 0, 0.4516], ["Ge", "2a", 0.9903, 0, 0.5644], ["O", "2a", 0.0652, 0, 0.9492], ["S", "2a", 0.6255, 0, 0.1333], ["S", "4b", 0.1337, 0.2115, 0.5314]], "relaxed_in": "r²SCAN", "starting_structure": "a calculated one from the Open Quantum Materials Database"}, "ground_state": {"method": "r²SCAN", "program": "our DFT code", "energy_above_hull_meV_per_atom": 104, "magnetic_order": "none"}, "run_times": {"this_property": ["Our DFT code, r²SCAN single point with Bader charges (8 atoms, 288 k-points): 49 s on 4 vCPUs (Intel Xeon)."]}}